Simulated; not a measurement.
{"formula": "KGdMgSe3", "space_group": "Cmcm", "property": "Bader charges", "method": {"name": "r²SCAN+rVV10, with Bader's analysis of the density", "program": "our DFT code", "known_error": "In our tests on over 100 crystals, our DFT code's and VASP's mean charges of an element differed by 0.01 e in the median, and by about 0.3 e at most, in perchlorates, where our DFT code's match a calculation with all the electrons."}, "notes": ["Sites are numbered by element in the order of the structure's list, and are given only where an element's atoms differ by 0.05 e or more.", "A Bader charge is not an oxidation state: in a salt it's usually smaller, and in an alloy it also counts how the atoms share the space.", "Our own script averages the atoms' charges, and gives any maximum of the density on a bond between two like atoms of a non-metal or metalloid to those atoms.", "The remaining notes are on the crystal's structure and ground state.", "The gap in r²SCAN+rVV10 is typically 20 to 30% too narrow, by our tests.", "r²SCAN+rVV10 can choose the wrong magnetic order, or give one to a crystal that really has none."], "structure": {"cell": {"a": 4.232, "b": 14.442, "c": 11.182}, "sites": [["K", "4c", 0, 0.2555, 0.25], ["Gd", "4a", 0, 0, 0], ["Mg", "4c", 0, 0.5365, 0.25], ["Se", "4c", 0, 0.9335, 0.25], ["Se", "8f", 0, 0.3707, 0.5597]], "relaxed_in": "r²SCAN+rVV10", "starting_structure": "a calculated one from the Alexandria database"}, "values": {"mean_charges_e": {"K": 0.83, "Gd": 1.86, "Mg": 1.63, "Se": -1.44}, "charges_of_unlike_sites_e": {"Se1": -1.51, "Se2": -1.41}, "mean_basin_volumes_Å3": {"K": 22.4, "Gd": 17.5, "Mg": 6.3, "Se": 41.5}}, "ground_state": {"method": "r²SCAN+rVV10", "program": "our DFT code", "energy_above_hull_meV_per_atom": 67, "magnetic_order": "antiferromagnetic"}, "run_times": {"this_property": ["Our DFT code, r²SCAN+rVV10 single point with Bader charges (24 atoms, 72 k-points, spin-polarised): 1.8 min on 16 vCPUs (Intel Xeon)."]}}